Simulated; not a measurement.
{"formula": "Cs4Tc6S13", "space_group": "C2/c", "property": "effective masses", "method": {"name": "r²SCAN+rVV10 without spin–orbit coupling or phonons, as the bare bands' conductivity masses, averaged over each edge's carriers at 300 K", "program": "The DFT code and BoltzTraP2 26.3.1"}, "notes": ["A carrier's mass is the harmonic mean over directions.", "The distance to the next band is the least at one k-point, among the states within 0.1 eV of the edge.", "A density-of-states mass gives the effective density of states at 300 K, and can lie under the conductivity mass where a band isn't parabolic.", "Values are capped at 50 mₑ. A heavier mass is only rough, and the interpolation's noise can make it far too light.", "Coordinates of k are in the reciprocal axes of the conventional cell.", "The remaining notes are on the crystal's structure and ground state.", "The gap in r²SCAN+rVV10 is typically 20 to 30% too narrow, by our tests."], "caution": "Some of these results are doubtful; see the notes after them.", "structure": {"cell": {"a": 9.969, "b": 17.118, "c": 13.585, "beta": 100.73}, "sites": [["Cs", "8f", 0.203, 0.0196, 0.2775], ["Cs", "8f", 0.2191, 0.3782, 0.4188], ["Tc", "8f", 0.1331, 0.2159, 0.0786], ["Tc", "8f", 0.1421, 0.205, 0.8905], ["Tc", "8f", 0.1519, 0.3415, 0.9771], ["S", "4e", 0, 0.8607, 0.25], ["S", "8f", 0.0071, 0.4642, 0.9373], ["S", "8f", 0.0419, 0.1812, 0.3264], ["S", "8f", 0.0464, 0.2614, 0.5516], ["S", "8f", 0.1321, 0.0911, 0.9949], ["S", "8f", 0.1483, 0.3428, 0.1524], ["S", "8f", 0.1667, 0.3226, 0.8048]], "relaxed_in": "r²SCAN+rVV10", "starting_structure": "a calculated one from the Materials Project"}, "values": {"electron_mass_mₑ": "over 50", "electron_masses_by_direction_mₑ": {"at 9° from [10−1]": "over 50", "at 8° from [101]": "over 50", "along b": "over 50"}, "electron_density_of_states_mass_mₑ": 21, "effective_density_of_conduction_states_at_300_K_per_cm3": 2.4e+21, "conduction_bottom_at": "Γ", "distance_to_the_next_conduction_band_eV": 0.0, "hole_mass_mₑ": 2.4, "hole_masses_by_direction_mₑ": {"at 4° from c": 1.3, "at 4° from the normal to the bc plane": 2.4, "along b": 16}, "hole_density_of_states_mass_mₑ": 2.8, "effective_density_of_valence_states_at_300_K_per_cm3": 1.2e+20, "valence_top_at": "zone-boundary point k = (0, 1, 0)", "distance_to_the_next_valence_band_eV": 0.05}, "ground_state": {"method": "r²SCAN+rVV10", "program": "dft", "energy_above_hull_meV_per_atom": 0, "magnetic_order": "none"}, "notes_on_the_results": {"notes": ["The conduction band comes within 0.02 eV of its bottom at the zone-boundary point k = (0, 1, 0) too.", "Electrons, whose edge lies at Γ: 140 mₑ at 9° from [10−1], 190 at 8° from [101] and 310 along b, with a harmonic mean of 190. Their band comes within 0.02 eV of that edge at the zone-boundary point k = (0, 1, 0), where the gap counts as direct. Their density-of-states mass, with all bands and valleys, is 21.0 mₑ. At the edge's own wavevector, the next band lies 0.02 eV higher. Among the states within 0.1 eV of the edge, that vertical distance falls to zero.", "The interpolation failed our checks on a uniform k-mesh of 48 points, so these masses are from one of 144, with any finer points near the band edges."], "on_the_method": {"known_error": "We have no test on bands as narrow as its electrons', whose masses depend strongly on the functional, and whose real carriers often hop as small polarons, while in our tests the holes' masses of nine semiconductors were 13% off HSE06's."}}, "run_times": {"this_property": ["r²SCAN+rVV10 single point with band energies, 12 runs (46 atoms, 12 k-points): from 23 s (bands at 17 k-points) to 3.2 min (bands at 379 k-points) on 16 vCPUs (AMD EPYC), summing to 27 min.", "BoltzTraP2, band interpolation and Boltzmann transport (46 atoms, 15 bands, 379 irreducible k-points): 4 s on 4 vCPUs (AMD EPYC).", "BoltzTraP2, band interpolation and Boltzmann transport (46 atoms, 15 bands, 1,244 irreducible k-points): 33 s on 32 vCPUs (AMD EPYC).", "Together these used 7.5 vCPU-hours."]}}